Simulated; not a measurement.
{"formula": "Cs2Pb2PaS6", "space_group": "C2/m", "property": "plasma frequency and Fermi velocity", "method": {"name": "r²SCAN+rVV10", "program": "The DFT code and BoltzTraP2 26.3.1", "known_error": "In our tests on 28 metals, its plasma frequencies missed the measured ones by 13% in the median and were mostly too high, most of all in the magnets Fe and FeSn, at 1.7 and 2.6 times the measured."}, "notes": ["BoltzTraP2 interpolated the bands from 1207 irreducible k-points. The sums over the Fermi surface are at 300 K, without spin–orbit coupling. The plasma frequency is Drude's, unscreened. All electrons are taken to have one mean free path λ, which isn't calculated. Correlations that make electrons heavier are left out.", "In reality an actinide's 5f bands are much changed by spin–orbit coupling and by correlation, which are left out, so these figures are only a rough guide wherever those bands reach the Fermi level.", "The remaining notes are on the crystal's structure and ground state.", "Few compounds of Pa have been made, so a missing competing phase is likelier than usual."], "structure": {"cell": {"a": 7.159, "b": 12.209, "c": 8.545, "beta": 107.08}, "sites": [["Cs", "4g", 0, 0.1757, 0], ["Pb", "4h", 0, 0.333, 0.5], ["Pa", "2c", 0, 0, 0.5], ["S", "4i", 0.2393, 0, 0.3144], ["S", "8j", 0.2201, 0.1542, 0.6861]], "relaxed_in": "r²SCAN+rVV10", "starting_structure": "a calculated one from the Alexandria database"}, "values": {"plasma_frequency_eV": 1.73, "rms_fermi_velocity_1e5_m_per_s": 2.7, "resistivity_times_mean_free_path_1e-16_ohm_m2": 46.5, "lowest_plasma_frequency_eV": 0.24, "highest_plasma_frequency_eV": 2.28, "resistivity_times_mean_free_path_along_best_axis_1e-16_ohm_m2": 27.8, "resistivity_times_mean_free_path_along_worst_axis_1e-16_ohm_m2": null}, "ground_state": {"method": "r²SCAN+rVV10", "program": "dft", "energy_above_hull_meV_per_atom": 78, "magnetic_order": "none"}, "notes_on_the_results": {"notes": ["The plasma frequency is 2.28 eV along b, 1.94 along a and 0.24 normal to the ab plane, with a root mean square of 1.73. On their own k-mesh, these sums have 0.51 states per eV and atom at the Fermi level.", "The resistivity times λ is 27.8 × 10⁻¹⁶ Ω m² along b, 35.6 along a and 1900 normal to the ab plane, with a harmonic mean of 46.5. A product of over 999 isn't given as a value, since it is only rough, and the k-mesh's noise can make it far too low.", "The remaining notes are on the crystal's structure and ground state.", "The ground state's Fermi level lies about 0.3 eV below a gap of about 1.6 eV, with 1 hole between them for every 11 atoms."]}, "run_times": {"this_property": ["r²SCAN+rVV10 single point with band energies, 7 runs (11 atoms, 180 k-points): from 7 s (bands at 72 k-points) to 67 s (bands at 1,207 k-points) on 16 vCPUs, summing to 3.1 min.", "BoltzTraP2, band interpolation and Boltzmann transport, 4 runs (11 atoms, 2 bands): from 3 s (72 irreducible k-points) to 10 s (1,207 irreducible k-points) on 4 vCPUs (Intel Xeon), summing to 22 s.", "Together these used 51 vCPU-minutes."]}}